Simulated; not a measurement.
{"formula": "Ti3Ni5", "space_group": "Ibam", "property": "relaxed structure and formation energy", "method": {"name": "r²SCAN", "program": "dft", "known_error": "On alloys and other crystals with few anions or none in our tests, it missed measured formation enthalpies by 0.05 eV per atom and volumes by 1.5% on average. Its competing phases and elements may have used any of our builds. Put on one zero, their energies agreed within 0.13 meV per atom in nine of ten, but about one magnetic run in fifty ended in another state."}, "notes": ["A learned potential took the relaxation's first steps, and DFT finished it. No distortion of lower symmetry was looked for, except any that an order of spins or orbitals brings, so the crystal may be unstable against one.", "The hull is built from a list of measured and predicted phases of these elements, in the same method. Most of those were relaxed by a learned potential and then loosely by DFT, which in a few left the potential's cell as it was.", "In our tests the cohesive energies of 22 transition metals missed by 0.4 eV per atom on average, and a compound carries its elements' errors in proportion.", "The states at the Fermi level are averaged over about 0.1 eV.", "A label such as Ti1 counts that element's sites, in the structure's order.", "The formation energy is relative to ω-Ti (lower in r²SCAN than its usual form) and ferromagnetic fcc Ni."], "caution": "Some of these results are doubtful; see the notes after them.", "structure": {"cell": {"a": 5.04, "b": 10.153, "c": 7.748}, "sites": [["Ti", "4a", 0, 0, 0.25], ["Ti", "8j", 0.2031, 0.3537, 0], ["Ni", "4b", 0.5, 0, 0.25], ["Ni", "8g", 0, 0.2497, 0.25], ["Ni", "8j", 0.2142, 0.1078, 0]], "relaxed_in": "r²SCAN", "before_relaxation": {"source": "a guess, made by putting other elements into another crystal's structure, and relaxing or resizing it with learned potentials", "space_group": "Ibam", "cell": {"a": 5.056, "b": 10.187, "c": 7.698}, "sites": [["Ti", "4a", 0, 0, 0.25], ["Ti", "8j", 0.2041, 0.3539, 0], ["Ni", "4b", 0.5, 0, 0.25], ["Ni", "8g", 0, 0.2508, 0.25], ["Ni", "8j", 0.2172, 0.1093, 0]]}}, "values": {"formation_energy_eV_per_atom": -0.391, "energy_above_hull_meV_per_atom": 42, "cohesive_energy_eV_per_atom": 5.06, "band_gap_eV": 0.0, "states_at_fermi_level_per_eV_per_atom": 0.59, "unenhanced_sommerfeld_coefficient_mJ_per_K2_per_mol_of_atoms": 1.39, "density_g_per_cm3": 7.32, "volume_Å3_per_atom": 12.39, "magnetic_order": "none", "dimensions_of_bonding": 3, "is_polar": false, "nearest_neighbours_Å": {"Ti–Ni": 2.43}, "neighbours": {"Ti1": "8 Ni (4 at 2.47, 2 at 2.52 and 2 at 2.54 Å) and 4 Ti at 2.86 Å [cuboctahedron]", "Ti2": "10 Ni at 2.43 to 2.66 Å and 2 Ti at 2.86 Å", "Ni1": "6 Ti (2 at 2.52 and 4 at 2.65 Å) and 6 Ni (2 at 2.54 and 4 at 2.65 Å) [cuboctahedron]", "Ni2": "5 Ti (2 at 2.43, 1 at 2.54 and 2 at 2.66 Å) and 7 Ni at 2.52 to 2.81 Å [cuboctahedron]", "Ni3": "6 Ti (2 at 2.47, 2 at 2.50 and 2 at 2.61 Å) and 6 Ni (2 at 2.64, 2 at 2.65 and 2 at 2.81 Å)"}, "lowest_mixture_of_other_formulas": [{"formula": "TiNi", "space_group": "Cmcm", "share_of_atoms": 0.5, "formation_energy_eV_per_atom": -0.4, "structure_is_from": "the Materials Project"}, {"formula": "TiNi3", "space_group": "P6_3/mmc", "share_of_atoms": 0.5, "formation_energy_eV_per_atom": -0.465, "structure_is_from": "the Materials Project"}], "energy_above_that_mixture_meV_per_atom": 42}, "notes_on_the_results": {"notes": ["Another structure of this formula, one built by analogy with a form of Ti₃Pd₅, in space group P4/mmm, lies 11 meV per atom below the crystal. That structure has a formation energy of −0.402 eV per atom and 12.5 Å³ per atom, and is listed with 8 atoms in its primitive cell. On its own mesh of k-points, that structure's gap is zero in r²SCAN.", "The relaxed crystal is itself among the listed phases, one built by analogy with a form of Ti₃Pt₅.", "No lower state came from starting with parallel or opposed spins."]}, "run_times": {"relaxation_and_ground_state": ["The learned potential PET-OMat, first guess at the structure, which DFT may not use (16 atoms): 8 s on 4 vCPUs (Intel Xeon).", "r²SCAN single point, 2 runs (16 atoms): 21 s (192 k-points, light settings) and 24 s (45 k-points, spin-polarised) on 4 vCPUs (Intel Xeon).", "r²SCAN single point, 10 runs: from 14 s (16 atoms, 192 k-points, spin-polarised, light settings) to 65 s (32 atoms, 96 k-points, spin-polarised, light settings) on 16 vCPUs, summing to 4.8 min.", "r²SCAN relaxation (16 atoms, 192 k-points, 5 steps): 15 s on 16 vCPUs (Intel Xeon).", "r²SCAN single point with band energies (16 atoms, 256 k-points, bands at 228 k-points): 37 s on 16 vCPUs (Intel Xeon).", "Together these used 94 vCPU-minutes."]}}